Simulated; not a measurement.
{"formula": "GaTaO4", "space_group": "P2/c", "property": "surface energy and band edges", "of": {"face": "(1 1 1)", "termination": "O, with O at 0.34 Å and O at 0.54 Å beneath it as cut"}, "method": {"name": "r²SCAN on a slab, with HSE06 for the band edges that are marked so", "program": "dft", "known_error": "In our tests on ten faces, ionisation energies were on average 0.4 eV off in HSE06 and 0.8 in r²SCAN, and up to 1.1 and 1.7 too low (MgO), and seven faces' affinities 0.3 and 0.4 eV off on average, and up to 0.9 and 1.2; the surface energy is untested."}, "notes": ["The band edges are the crystal's own, and leave out the face's states in the gap.", "The cut breaks 9.0 Ga–O (1.95 to 2.04 Å) and 4.5 Ta–O (1.97 Å) bonds per nm², for the two new faces together.", "The slab is bare and stoichiometric. A learned potential (PET-OMat) chose its cut and starting positions, from which r²SCAN relaxed it, with its middle held. A reconstruction may have been missed.", "The values leave out spin–orbit coupling.", "The remaining notes are on the crystal's structure and ground state.", "In a wide-gap oxide of Ti, V, Nb, Ta, Mo or W, the gap in r²SCAN is typically 0 to 15% below the measured edge of absorption, by our tests."], "structure": {"cell": {"a": 4.595, "b": 5.574, "c": 4.966, "beta": 90.53}, "sites": [["Ga", "2e", 0, 0.1617, 0.25], ["Ta", "2f", 0.5, 0.6797, 0.25], ["O", "4g", 0.229, 0.1139, 0.9207], ["O", "4g", 0.2718, 0.386, 0.4194]], "relaxed_in": "r²SCAN", "starting_structure": "a calculated one from the Materials Cloud three-dimensional crystals database, as copied in the data set Massive Atomic Diversity", "slab": {"atoms": 72, "thickness_A": 17.3, "surface_cell": {"a": 6.8, "b": 7.22, "gamma": 64.3}}}, "values": {"surface_energy_J_per_m2": 1.04, "ionisation_energy_eV": 7.94, "electron_affinity_eV": 3.85, "ionisation_energy_hse06_eV": 8.71, "electron_affinity_hse06_eV": 3.54, "gap_at_face_eV": 3.66, "filled_surface_states_above_valence_top_eV": 0.43, "tensile_surface_stress_averaged_over_directions_N_per_m": 2.6, "outer_atoms_move_out_from_slab_middle_A": {"O": -0.07}}, "ground_state": {"method": "r²SCAN", "program": "dft", "energy_above_hull_meV_per_atom": 0, "magnetic_order": "none"}, "run_times": {"this_property": ["The learned potential PET-OMat, first guess at the structure, which DFT may not use (12 atoms): 6 s on 4 vCPUs (AMD EPYC).", "The learned potential PET-OMat, screening and relaxations of candidate slabs, 3 runs (at most 128 atoms): from 86 s (1 face) to 5.8 min (13 faces) on 16 vCPUs, summing to 8.8 min.", "r²SCAN relaxation in a fixed cell, 6 runs (cell with vacuum): from 48 s (24 atoms, 16 k-points, 5 steps) to 4.0 min (60 atoms, 12 k-points, 8 steps) on 16 vCPUs, summing to 11 min.", "r²SCAN single point, 7 runs: from 4 s (12 atoms, 5×5×5 k-mesh) to 19 s (48 atoms, 4 k-points, cell with vacuum) on 4 vCPUs (AMD EPYC), summing to 66 s.", "r²SCAN single point, 5 runs (cell with vacuum): from 11 s (36 atoms, 25 k-points) to 58 s (72 atoms, 9 k-points) on 16 vCPUs (AMD EPYC), summing to 2.1 min.", "r²SCAN single point with band energies, 3 runs (cell with vacuum): from 38 s (36 atoms, 25 k-points, bands at 38 k-points) to 2.4 min (60 atoms, 15 k-points, bands at 29 k-points) on 16 vCPUs, summing to 5.1 min.", "r²SCAN single point with band energies, 2 runs (12 atoms, bands at 1 k-point): 3 s (48 k-points) and 3 s (54 k-points) on 4 vCPUs (AMD EPYC).", "HSE06 single point with band energies (12 atoms, 48 k-points, bands at 8 k-points): 74 s on 16 vCPUs (Intel Xeon).", "HSE06 single point, 3 runs (cell with vacuum): from 91 s (24 atoms, 9 k-points) to 7.7 min (48 atoms, 4 k-points) on 16 vCPUs, summing to 14 min.", "Together these used 11 vCPU-hours.", "These runs were for 3 cuts of its faces together."]}}